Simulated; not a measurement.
{"formula": "C16H11NO2", "space_group": "P-1", "property": "relaxed structure and formation energy", "method": {"name": "r²SCAN+rVV10", "program": "dft", "known_error": "On molecular and organic crystals with hydrogen in our tests, none with a Hubbard U, it put 14 formation energies 0.1 eV per atom below their measured enthalpies, and made volumes 5% too small, on average. Its competing phases and elements may have used any of our builds. Put on one zero, their energies agreed within 0.13 meV per atom in nine of ten, but about one magnetic run in fifty ended in another state."}, "notes": ["The hull is built from a list of measured and predicted phases of these elements, in the same method. Most of those were relaxed by a learned potential and then loosely by DFT, which in a few left the potential's cell as it was.", "The formation energy leaves out zero-point energy, which matters with so much hydrogen.", "The cohesive energy is relative to free atoms, and not to free molecules.", "An organic compound can lie far above the hull and still keep, since its bonds change only over high barriers.", "The groups are judged by their atoms' distances, and leave out bonds to metals.", "A label such as C1 counts that element's sites, in the structure's order.", "The formation energy is relative to graphite, H₂ molecules, O₂ molecules and N₂ molecules.", "Our list of phases has no other structure of this formula, so none was compared.", "In a crystal of molecules, the gap in r²SCAN+rVV10 was typically 35 to 45% narrower than by G₀W₀ in our tests."], "values": {"formation_energy_eV_per_atom": -0.121, "energy_above_hull_meV_per_atom": 186, "cohesive_energy_eV_per_atom": 5.44, "band_gap_eV": 2.48, "gap_is_direct": false, "least_direct_gap_eV": 2.61, "density_g_per_cm3": 1.48, "volume_Å3_per_atom": 9.33, "magnetic_order": "none", "covalent_groups_of_non_metals_per_formula_unit": {"C16H11NO2": 1}, "dimensions_of_bonding": 0, "is_polar": false, "nearest_neighbours_Å": {"H–O": 1.03, "C–H": 1.08, "C–O": 1.22, "C–N": 1.34, "C–C": 1.37}, "neighbours": {"C1, C2, C4, C6 and C7": "3 C at 1.38 to 1.49 Å", "C3, C5, C8, C9, C10, C11, C13 and C16": "1 H at 1.08 Å and 2 C at 1.37 to 1.42 Å (C–C–C 119 to 122°)", "C12 and C14": "1 H at 1.09 Å, 1 N at 1.34 Å and 1 C at 1.38 to 1.39 Å (N–C–C 122 to 123°)", "C15": "2 O at 1.22 and 1.32 Å (123° apart) and 1 C at 1.49 Å", "H1, H2, H3, H4, H5, H6, H7, H8, H9 and H10": "1 C at 1.08 to 1.09 Å", "H11": "1 O at 1.03 Å, facing 1 N at 1.60 Å (O–H···N 175°)", "O1": "1 C at 1.22 Å", "O2": "1 H at 1.03 Å and 1 C at 1.32 Å", "N": "2 C at 1.34 Å (118° apart)"}, "lowest_mixture_of_other_formulas": [{"formula": "C", "share_of_atoms": 0.5}, {"formula": "NH3·H2O", "space_group": "Pbca", "share_of_atoms": 0.233, "formation_energy_eV_per_atom": -0.675}, {"formula": "CH4", "space_group": "I-43m", "share_of_atoms": 0.167, "formation_energy_eV_per_atom": -0.258, "structure_is_from": "the Materials Project"}, {"formula": "H2O", "space_group": "R-3", "share_of_atoms": 0.1, "formation_energy_eV_per_atom": -1.067, "structure_is_from": "the Materials Project"}], "energy_above_that_mixture_meV_per_atom": 186}, "structure": {"cell": {"a": 6.995, "b": 9.397, "c": 9.173, "alpha": 105.44, "beta": 92.91, "gamma": 103.96}, "sites": [["C", "2i", 0.003, 0.133, 0.3508], ["C", "2i", 0.0465, 0.1369, 0.8016], ["C", "2i", 0.0726, 0.7366, 0.6098], ["C", "2i", 0.1135, 0.0009, 0.7638], ["C", "2i", 0.1238, 0.8598, 0.2783], ["C", "2i", 0.1511, 0.2758, 0.9242], ["C", "2i", 0.1842, 0.1257, 0.4249], ["C", "2i", 0.1899, 0.4202, 0.8998], ["C", "2i", 0.2041, 0.2701, 0.0711], ["C", "2i", 0.2371, 0.9896, 0.3899], ["C", "2i", 0.2528, 0.7372, 0.6773], ["C", "2i", 0.2804, 0.5485, 0.0194], ["C", "2i", 0.2991, 0.9976, 0.8296], ["C", "2i", 0.2933, 0.4044, 0.1845], ["C", "2i", 0.3208, 0.2599, 0.5399], ["C", "2i", 0.3672, 0.8692, 0.7879], ["H", "2i", 0.0139, 0.3642, 0.4767], ["H", "2i", 0.1542, 0.4325, 0.7883], ["H", "2i", 0.171, 0.1619, 0.0977], ["H", "2i", 0.1733, 0.7562, 0.2531], ["H", "2i", 0.308, 0.6364, 0.6426], ["H", "2i", 0.3128, 0.6618, 1.0027], ["H", "2i", 0.3351, 0.4044, 0.3002], ["H", "2i", 0.3706, 0.9821, 0.448], ["H", "2i", 0.3921, 0.1008, 0.9096], ["H", "2i", 0.5125, 0.8712, 0.8369], ["H", "2i", 0.4664, 0.6821, 0.294], ["O", "2i", 0.3209, 0.3932, 0.5538], ["O", "2i", 0.4461, 0.2216, 0.6257], ["N", "2i", 0.3323, 0.5418, 0.1592]], "relaxed_in": "r²SCAN+rVV10", "before_relaxation": {"source": "a measured one from the Crystallography Open Database", "space_group": "P-1", "cell": {"a": 7.35, "b": 9.371, "c": 9.411, "alpha": 104.71, "beta": 96.26, "gamma": 103.4}, "sites": [["C", "2i", 0.006, 0.1321, 0.3521], ["C", "2i", 0.0392, 0.1338, 0.8021], ["C", "2i", 0.0703, 0.7399, 0.6086], ["C", "2i", 0.1078, 0.0007, 0.7616], ["C", "2i", 0.1293, 0.8657, 0.2742], ["C", "2i", 0.1455, 0.2736, 0.9246], ["C", "2i", 0.1853, 0.1265, 0.4248], ["C", "2i", 0.1882, 0.4159, 0.9006], ["C", "2i", 0.1981, 0.2682, 0.0695], ["C", "2i", 0.2407, 0.9946, 0.3864], ["C", "2i", 0.2447, 0.7425, 0.6752], ["C", "2i", 0.2804, 0.5435, 0.0175], ["C", "2i", 0.2893, 0.9981, 0.827], ["C", "2i", 0.2896, 0.4019, 0.1797], ["C", "2i", 0.3175, 0.2616, 0.5402], ["C", "2i", 0.3565, 0.8729, 0.7853], ["H", "2i", 0.0014, 0.3481, 0.4649], ["H", "2i", 0.1548, 0.4256, 0.806], ["H", "2i", 0.1715, 0.1751, 0.0915], ["H", "2i", 0.171, 0.7775, 0.2509], ["H", "2i", 0.2902, 0.6566, 0.6474], ["H", "2i", 0.3078, 0.6384, 0.9988], ["H", "2i", 0.3233, 0.3962, 0.2759], ["H", "2i", 0.355, 0.9904, 0.436], ["H", "2i", 0.3648, 0.0843, 0.9006], ["H", "2i", 0.4764, 0.8743, 0.83], ["H", "2i", 0.4882, 0.6987, 0.3139], ["O", "2i", 0.3156, 0.3925, 0.5555], ["O", "2i", 0.4421, 0.2237, 0.625], ["N", "2i", 0.3325, 0.5386, 0.1559]]}}, "measured": ["Measured at 299 K: a = 7.350 Å, b = 9.371 Å, c = 9.411 Å, α = 104.71°, β = 96.26° and γ = 103.40° (Shi et al., Zeitschrift für Kristallographie - New Crystal Structures, 2016; COD 8106941). The relaxed volume is 6.7% smaller. In the measured cell, the relaxed fractional coordinates put every atom but H within 0.10 Å of its measured place, and every H within 0.28 Å. A measured place of H is often rough, above all where it was found with X-rays, which hardly see H and put it too near the atom that it is bonded to."], "notes_on_the_results": {"notes": ["DFT reaches this structure both by itself and after a learned potential has taken the relaxation's first steps. No distortion of lower symmetry was looked for, except any that an order of spins or orbitals brings, so the crystal may be unstable against one.", "Its volume ends 7% smaller than in the measured structure from which it began. The calculation leaves out thermal and zero-point expansion.", "The strongest bonds, judged by their lengths, form separate C₁₆H₁₁O₂N groups, and the shortest contact between those is H–N at 1.60 Å. Between atoms other than H it is O–N at 2.63 Å.", "No moments survive from a start with parallel spins.", "The band gap is indirect, from Γ to the zone-boundary point k = (0.5, 0, 0). The least direct gap lies at Γ. Here k is in the reciprocal axes of the conventional cell."]}, "run_times": {"relaxation_and_ground_state": ["The learned potential PET-MAD, first guess at the structure, which DFT may not use (60 atoms): 42 s on 4 vCPUs (AMD EPYC).", "r²SCAN+rVV10 single point, 2 runs (60 atoms, 18 k-points, spin-polarised): 16 to 27 s each on 16 vCPUs.", "r²SCAN+rVV10 relaxation, 5 runs (60 atoms): from 8 s (12 k-points, 2 steps) to 31 s (18 k-points, 14 steps) on 16 vCPUs (AMD EPYC), summing to 98 s.", "r²SCAN+rVV10 single point with band energies, 3 runs (60 atoms, 24 k-points): from 11 s (bands at 15 k-points) to 23 s (bands at 77 k-points) on 16 vCPUs (AMD EPYC), summing to 47 s.", "Together these used 53 vCPU-minutes."]}}